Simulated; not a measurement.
{"material": "amorphous SiO₂/largely crystalline HfO₂ with an oxide layer of 50% Ca and 50% Nb, at 3.6×10¹⁴ cations/cm²", "family": "thinner and thicker dipole layers between amorphous silica and largely crystalline hafnia", "design": {"dopant": "Ca", "codopant": "Nb", "share": 50, "cations": 4}, "added_cations_1e14_per_cm2": {"Ca": 1.81, "Nb": 1.81}, "method": "Learned potentials made this structure. NEP89 quenched the two films, and PET-MAD relaxed them, and then, with every mass set to 25 u, melted the middle of the stack at 5000 K, held it at 3200 K for 4.5 ps, cooled it to 1400 K in 9 ps and then to 100 K, and relaxed it. r²SCAN at 500 eV (PAW, Γ point, dipole correction) then relaxed it for up to 12 steps, towards 0.12 eV/Å. Atoms tagged 0 stayed where the potentials put them, and those tagged 2 moved as one body. The undoped stacks' and crystalline oxides' values were calculated beforehand in the DFT code, with the same PAW files. A threshold shift is the vacuum step of a blank, which is the same stack with a layer of HfO₂, less this stack's. The blank's layer has as many cations as this one. What HSE06 adds to the blank is taken from a blank with eight. No cell was tested for whether bonds still join the silica to the hafnia.", "check_against_measurements": "At this dose the method failed its check. With La, Al and Y, mean shifts from the blank were 0.165 V off, where predicting no shift gives 0.166, though the three came out in the measured order. From the stack with no layer, which wasn't the check's zero, they were 0.05 V off. The measured values were interpolated or scaled from other doses, and the other elements and quantities are unchecked at this one. No measured shift was compared for Ca. No measured shift was compared for Nb.", "limits": "There is no silicon channel, gate metal or fixed charge, and the layer was put at the interface by hand. The potentials have no explicit long-range electrostatics. PET-MAD's energies favour large dipoles more than r²SCAN's do, so it probably exaggerates differences between layers. The slab's free faces can set its gap. The melt's height is fixed by an assumed volume for each oxide, which the added thickness mostly repeats.", "note": "This is one small glass. Its step scatters from glass to glass by 0.6 to 1.2 V, depending on the layer, so only the mean of many is a prediction. A state's shares are as the DFT code divides it among the atoms, and another division would give other shares.", "zero_of_the_shifts": "The blank only adds HfO₂ to HfO₂, which should shift nothing, yet its vacuum step lies 0.21 ± 0.05 V from that of the stack with no layer, for an unknown cause. So the zero of these shifts is unsure by about that much, and those from the blank were mostly more negative than the measured ones.", "threshold_shift_of_all_cells_V": {"mean": -0.224, "standard_error": 0.067, "cells": 128, "mean_from_the_stack_with_no_layer": -0.011}, "r2SCAN": {"vacuum_step_hafnia_less_silica_eV": -0.595, "slab_gap_eV": 3.696, "highest_filled_state_shares": {"Si": 0.0, "O": 0.96, "Hf": 0.04, "Nb": 0.0, "Ca": 0.0}, "lowest_empty_state_shares": {"Si": 0.01, "O": 0.32, "Hf": 0.07, "Nb": 0.6, "Ca": 0.0}, "threshold_shift_V": -1.225, "largest_force_left_eV_per_angstrom": 0.114, "dopants": {"Ca": {"effective_coordination_number": 5.01, "oxygen_bond_angstrom": 2.387, "share_of_its_oxygens_on_Si": 0.27, "share_of_its_oxygens_on_Hf": 0.91}, "Nb": {"effective_coordination_number": 4.62, "oxygen_bond_angstrom": 1.926, "share_of_its_oxygens_on_Si": 0.45, "share_of_its_oxygens_on_Hf": 0.82}}, "Si_O_Si_bridges": 43, "oxygens_on_one_Si": 10, "O_O_bonds": 0}, "structure_from_the_learned_potentials": {"cell_angstrom": [10.5, 10.5, 28.0], "elements": "Si Si Si O O O O O Si O O O O O O O O O Si O Si O O O Si O O O O O Si O Si O O Si Si O Si Si Si O O O Si O O O Si O O Si O Si Si O O O O O O O O Si O O O Si Si O Si Si Hf O O Hf Hf O Hf O O O O O O Hf O Hf O Hf Hf O O Hf Hf O O O O Hf O O Hf O O O O Hf Hf Hf O Hf O O O O O Hf O O O O O Hf O Hf Hf O Hf O O O Hf O Hf O O O O O Hf O O O O O O O O Nb Ca Nb O O Ca", "tags": "10100011001001011011010010101011010110001111011001101101000110010101100012212221222112122222121212221112112111221111212111212122111122222121112111111111111", "positions_angstrom": [[4.73, 8.431, 11.539], [5.356, 6.507, 5.961], [5.224, 2.551, 9.089], [4.18, 5.397, 5.8], [1.628, 4.806, 5.728], [1.114, 8.47, 7.895], [4.823, 4.198, 9.32], [4.091, 3.846, 12.125], [8.049, 5.33, 6.172], [6.78, 2.412, 8.625], [9.926, 0.983, 10.593], [6.089, 2.103, 6.109], [2.906, 4.525, 8.024], [9.578, 1.974, 13.147], [0.042, 10.028, 6.096], [8.214, 2.791, 11.069], [5.384, 8.289, 15.209], [6.75, 5.894, 5.367], [3.51, 5.332, 9.225], [5.576, 9.697, 12.113], [1.043, 8.726, 6.303], [5.267, 8.045, 10.016], [2.514, 9.02, 5.743], [9.442, 9.755, 8.429], [0.444, 1.773, 9.588], [4.476, 9.098, 7.647], [3.142, 8.769, 11.54], [7.927, 3.803, 6.681], [1.364, 0.081, 12.421], [8.487, 1.21, 6.878], [9.263, 3.937, 10.632], [3.546, 1.309, 12.387], [0.017, 8.71, 9.053], [2.626, 5.24, 10.594], [3.513, 2.834, 6.087], [2.07, 1.391, 11.77], [8.891, 1.471, 11.768], [0.571, 7.324, 5.642], [4.574, 1.642, 6.46], [4.758, 7.742, 8.481], [4.738, 2.358, 12.043], [1.926, 1.351, 10.129], [5.175, 1.946, 10.56], [6.637, 0.179, 14.477], [0.358, 5.767, 6.081], [0.019, 3.33, 9.781], [0.743, 8.998, 10.471], [5.62, 6.753, 7.543], [9.351, 6.058, 8.607], [1.586, 2.975, 11.957], [8.663, 5.061, 9.665], [4.083, 9.208, 6.066], [5.066, 7.245, 12.58], [2.562, 4.335, 11.972], [9.804, 0.37, 7.3], [9.665, 7.38, 9.471], [4.896, 7.964, 5.342], [0.142, 5.61, 7.702], [4.504, 1.344, 8.065], [7.897, 0.25, 12.022], [9.681, 4.708, 11.998], [0.369, 1.413, 8.005], [4.37, 0.25, 5.642], [4.997, 7.01, 14.219], [9.456, 5.36, 5.346], [0.954, 7.988, 12.976], [3.315, 7.041, 8.647], [1.567, 9.032, 11.89], [6.908, 9.935, 12.997], [8.207, 6.273, 7.493], [3.06, 4.377, 6.401], [7.349, 2.369, 7.089], [9.948, 1.447, 15.344], [9.956, 5.22, 22.602], [6.46, 8.027, 22.658], [8.195, 0.227, 18.394], [1.21, 9.178, 22.227], [9.958, 10.47, 22.603], [8.207, 3.928, 22.231], [10.117, 5.835, 14.234], [1.208, 7.708, 20.836], [1.207, 5.184, 20.644], [2.957, 5.22, 22.598], [6.769, 3.169, 15.648], [5.909, 2.16, 13.096], [2.958, 1.345, 21.128], [1.119, 1.608, 16.687], [8.21, 9.177, 22.231], [6.455, 2.778, 22.658], [6.457, 1.341, 21.133], [1.208, 3.928, 22.226], [8.206, 2.457, 20.844], [6.483, 7.097, 18.914], [2.959, 6.594, 21.128], [8.374, 7.123, 18.196], [4.717, 10.434, 20.645], [7.372, 7.324, 16.379], [2.959, 8.03, 22.653], [4.714, 5.185, 20.646], [4.709, 3.928, 22.228], [10.124, 6.605, 19.009], [2.905, 6.213, 18.927], [7.733, 9.202, 15.608], [8.209, 7.707, 20.842], [7.675, 8.587, 13.533], [4.595, 1.238, 16.504], [8.207, 5.181, 20.648], [5.353, 7.954, 17.256], [1.501, 6.642, 14.737], [2.47, 3.089, 15.86], [4.711, 7.709, 20.84], [9.956, 1.342, 21.131], [4.018, 9.099, 18.048], [1.003, 7.182, 16.561], [3.426, 6.831, 14.556], [6.494, 9.781, 17.285], [8.208, 10.432, 20.648], [6.67, 5.108, 16.317], [6.458, 5.218, 22.605], [9.869, 1.38, 19.051], [6.146, 4.045, 18.088], [8.398, 5.312, 17.314], [1.207, 10.434, 20.644], [1.172, 2.222, 18.581], [9.961, 8.03, 22.654], [4.682, 0.398, 18.345], [4.712, 9.178, 22.229], [1.206, 2.457, 20.837], [1.172, 5.764, 17.969], [9.381, 3.483, 15.12], [6.493, 1.204, 19.029], [9.438, 10.073, 15.045], [6.46, 6.592, 21.132], [4.709, 2.459, 20.839], [9.958, 6.593, 21.13], [6.459, 10.468, 22.607], [2.96, 10.471, 22.597], [1.813, 5.064, 13.195], [2.956, 2.78, 22.652], [1.152, 2.578, 14.434], [4.388, 4.771, 18.576], [2.98, 1.282, 19.026], [9.959, 2.78, 22.656], [8.884, 9.017, 17.642], [2.916, 3.592, 17.867], [0.263, 3.929, 18.292], [4.113, 3.114, 14.8], [1.657, 4.87, 15.923], [4.87, 5.968, 17.006], [10.436, 3.997, 13.732], [9.306, 7.113, 12.601], [5.602, 1.972, 15.027], [8.567, 1.371, 16.833], [5.995, 5.779, 14.532], [8.424, 3.542, 18.633]]}, "structure_after_r2SCAN": {"cell_angstrom": [10.5, 10.5, 28.0], "elements": "Si Si Si O O O O O Si O O O O O O O O O Si O Si O O O Si O O O O O Si O Si O O Si Si O Si Si Si O O O Si O O O Si O O Si O Si Si O O O O O O O O Si O O O Si Si O Si Si Hf O O Hf Hf O Hf O O O O O O Hf O Hf O Hf Hf O O Hf Hf O O O O Hf O O Hf O O O O Hf Hf Hf O Hf O O O O O Hf O O O O O Hf O Hf Hf O Hf O O O Hf O Hf O O O O O Hf O O O O O O O O Nb Ca Nb O O Ca", "tags": "10100011001001011011010010101011010110001111011001101101000110010101100012212221222112122222121212221112112111221111212111212122111122222121112111111111111", "positions_angstrom": [[4.891, 8.438, 11.498], [5.356, 6.507, 5.961], [5.228, 2.553, 9.067], [4.18, 5.397, 5.8], [1.628, 4.806, 5.728], [1.114, 8.47, 7.895], [4.867, 4.202, 9.25], [4.292, 3.855, 12.089], [8.049, 5.33, 6.172], [6.78, 2.412, 8.625], [10.116, 1.0, 10.578], [6.089, 2.103, 6.109], [2.906, 4.525, 8.024], [9.783, 1.99, 13.112], [0.042, 10.028, 6.096], [8.383, 2.794, 11.057], [5.728, 8.23, 15.113], [6.75, 5.894, 5.367], [3.568, 5.338, 9.189], [5.788, 9.674, 12.06], [1.043, 8.726, 6.303], [5.36, 8.035, 9.966], [2.514, 9.02, 5.743], [9.442, 9.755, 8.429], [0.587, 1.802, 9.556], [4.476, 9.098, 7.647], [3.309, 8.82, 11.465], [7.927, 3.803, 6.681], [1.518, 0.1, 12.331], [8.487, 1.21, 6.878], [9.414, 3.948, 10.613], [3.677, 1.328, 12.403], [0.017, 8.71, 9.053], [2.764, 5.281, 10.59], [3.513, 2.834, 6.087], [2.239, 1.411, 11.698], [9.078, 1.482, 11.744], [0.571, 7.324, 5.642], [4.574, 1.642, 6.46], [4.758, 7.742, 8.481], [4.89, 2.344, 12.024], [2.086, 1.367, 10.05], [5.185, 1.918, 10.514], [6.977, 0.14, 14.382], [0.358, 5.767, 6.081], [0.159, 3.36, 9.734], [0.805, 8.95, 10.459], [5.62, 6.753, 7.543], [9.351, 6.058, 8.607], [1.776, 3.006, 11.842], [8.724, 5.037, 9.666], [4.083, 9.208, 6.066], [5.255, 7.233, 12.499], [2.767, 4.338, 11.925], [9.804, 0.37, 7.3], [9.66, 7.385, 9.468], [4.896, 7.964, 5.342], [0.142, 5.61, 7.702], [4.504, 1.344, 8.065], [8.108, 0.234, 11.92], [9.888, 4.726, 11.956], [0.369, 1.413, 8.005], [4.37, 0.25, 5.642], [5.3, 6.962, 14.133], [9.456, 5.36, 5.346], [1.204, 7.995, 12.934], [3.315, 7.041, 8.647], [1.731, 9.048, 11.823], [7.154, 9.894, 12.899], [8.207, 6.273, 7.493], [3.06, 4.377, 6.401], [7.349, 2.369, 7.089], [10.358, 1.418, 15.208], [10.513, 5.192, 22.424], [7.016, 7.998, 22.479], [8.728, 0.166, 18.257], [1.766, 9.15, 22.048], [10.515, 10.441, 22.425], [8.763, 3.899, 22.053], [10.389, 5.876, 14.178], [1.765, 7.68, 20.658], [1.763, 5.155, 20.466], [3.513, 5.192, 22.419], [7.218, 3.154, 15.393], [6.141, 2.073, 12.953], [3.515, 1.316, 20.949], [1.57, 1.581, 16.511], [8.766, 9.148, 22.052], [7.011, 2.749, 22.48], [7.014, 1.312, 20.954], [1.764, 3.9, 22.047], [8.762, 2.428, 20.666], [7.027, 7.034, 18.74], [3.515, 6.566, 20.949], [8.898, 7.055, 17.988], [5.273, 10.405, 20.467], [7.834, 7.275, 16.178], [3.515, 8.002, 22.475], [5.27, 5.156, 20.468], [5.265, 3.899, 22.05], [10.628, 6.551, 18.849], [3.451, 6.177, 18.76], [8.15, 9.172, 15.468], [8.765, 7.679, 20.663], [7.967, 8.56, 13.388], [5.103, 1.194, 16.403], [8.764, 5.152, 20.469], [5.816, 7.898, 17.146], [1.802, 6.674, 14.671], [2.814, 3.117, 15.688], [5.267, 7.68, 20.661], [10.512, 1.313, 20.952], [4.507, 9.046, 17.959], [1.413, 7.176, 16.514], [3.738, 6.78, 14.512], [6.96, 9.719, 17.164], [8.764, 10.403, 20.47], [7.135, 5.075, 16.114], [7.014, 5.19, 22.426], [10.415, 1.294, 18.874], [6.625, 3.978, 17.861], [8.868, 5.262, 17.124], [1.763, 10.405, 20.465], [1.704, 2.156, 18.417], [10.518, 8.001, 22.475], [5.223, 0.331, 18.218], [5.268, 9.15, 22.05], [1.762, 2.428, 20.658], [1.681, 5.694, 17.863], [9.771, 3.49, 15.129], [7.044, 1.168, 18.864], [9.836, 10.054, 14.875], [7.016, 6.563, 20.953], [5.265, 2.43, 20.66], [10.514, 6.564, 20.951], [7.015, 10.44, 22.428], [3.516, 10.442, 22.418], [2.051, 5.071, 13.153], [3.512, 2.752, 22.473], [1.472, 2.6, 14.274], [4.89, 4.704, 18.412], [3.54, 1.285, 18.851], [10.515, 2.751, 22.477], [9.351, 8.97, 17.44], [3.365, 3.593, 17.676], [0.758, 3.857, 18.173], [4.486, 3.083, 14.701], [1.976, 4.874, 15.799], [5.355, 5.913, 16.864], [10.704, 4.042, 13.688], [9.574, 7.096, 12.493], [5.991, 1.943, 14.911], [9.018, 1.356, 16.711], [6.34, 5.748, 14.368], [8.917, 3.453, 18.394]]}, "run_times": ["melt and quench of 2 cells with the learned potential PET-MAD, 64 runs (155 atoms): 2,238 to 5,243 s each on 4 vCPUs (AMD EPYC, Intel Xeon).", "r²SCAN relaxation, 128 runs (155 atoms): 98 to 640 s each on 16 vCPUs (AMD EPYC, Intel Xeon).", "HSE06 single point, 4 runs (155 atoms): 400 to 647 s each on 16 vCPUs (AMD EPYC)."]}